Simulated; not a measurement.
{"subject": "Segregation of Sn to the coincidence interface of Ir(111) with Si-terminated 3C-SiC(111)", "series": ["Guests at the coincidence interface of Ir(111) with Si-terminated 3C-SiC(111), in which the guest changes", "Sn at the interfaces of Ir (fcc), in which the other material or the faces that meet changes"], "method": "Plane-wave PAW r²SCAN, at a cutoff of 570 eV, with no spin–orbit coupling, zero-point energy or entropy. The periodic cell has 144 sites and one guest for every 0.77 nm² of the interface, 9.4 Å from its images. Its size is fixed, and its second interface, whose atoms are held, is 13.2 Å away across the Ir. The learned potential PET-MAD proposed forms at the interface from 19 starts. r²SCAN relaxed 4 of those forms, mostly the likeliest to be lowest. The perfect crystal, in a cell of 108 sites, was searched likewise. The starts had the guest both on sites and in holes, and an atom that it replaces goes to the perfect crystal. A guest beside a vacancy wasn't tried, and a large one may lie lower there. Nor was it tried on the sites of the SiC or inside that, where it may lie lower. Relaxations ran to 0.015 eV/Å, looser than the program's default, on 6 k-points with a Gaussian smearing of 0.25 eV. Each energy is a single point on 31 k-points, at a smearing of 0.15 eV, with a search for lower electronic states, extrapolated to no smearing. In those the program solves a few k-points and interpolates to the rest, which isn't its default, and the search's trials take a coarser mesh. The other cells' meshes are about as dense. The other methods are such single points on r²SCAN's lowest structures, scaled to their own volume of Ir: PBEsol (390 eV, lengths × 0.9959) and RPBE (390 eV, lengths × 1.011). Neighbours are an element's atoms up to 1.25 times as far as its nearest. A segregation energy is a form's energy less that of the guest's lowest form in the perfect crystal, so a negative one means that the interface binds it. Whether the guest would dissolve or precipitate isn't tested.", "known_errors": "In our tests on 6 cases at interfaces, twice the area moved the lowest segregation energy by 0.04 eV on average (8% of the mean size, and at most 0.11 eV), and the change in the work of separation by 0.07 eV on average (8% of the mean size, and at most 0.18 eV). Harder searches on other potentials found a form over 0.05 eV lower, in the bulk or at the interface, in none of 20 random cases, and on the faces in 4 of 20. None of those tests had a compound wire or SiO2. ", "lab_check": "Too few measurements could be compared to pass or fail our segregation energies at interfaces. Against the only one, a loosely measured enthalpy at Al's interface with Al₂O₃, r²SCAN bound the guest too weakly, by 57% of the measured size.", "clean_interface": {"method": "r²SCAN", "surface_cells_of_wire_and_partner": [4, 3], "angle_between_their_shortest_lattice_vectors_deg": 30.0, "wire_strain_percent": 0, "partner_principal_strains_percent": [1.9, 1.9], "wire_thickness_A": 13.2, "partner_thickness_A": 10.3, "wire_atoms_in_a_full_layer": 12, "wire_atoms_added_at_the_interface": 0, "wires_outer_layers": [{"atoms": 12, "spacing_from_the_partners_first_layer_A": 2.29}], "pairs_across_the_interface": {"Ir-C": {"shortest_A": 2.82}, "Ir-Si": {"shortest_A": 2.41, "within_3.02_A": {"pairs_per_nm2": 23.4, "mean_A": 2.69}}}, "work_of_separation_J_m2": 4.42, "work_of_parting_one_layer_within_the_wire_J_m2": 4.22, "found_by": "learned potentials' searches over translations and the number of the wire's atoms, with the lowest forms relaxed in r²SCAN. The orientation and termination were chosen, and the interface was kept sharp."}, "in_the_perfect_crystal": [{"form": "in place of Ir", "r²SCAN": {"site_without_the_guest": {"neighbours": "12 Ir at a mean 2.72 Å", "Voronoi_volume_A3": 14.2}, "guest_to_neighbours_A": {"Ir": [2.76, 2.76, 2.76, 2.76, 2.76, 2.76, 2.76, 2.76, 2.76, 2.76, 2.76, 2.76]}, "guest_Voronoi_volume_A3": 14.9, "largest_move_of_the_host_A": 0.04, "guest_Bader_charge_e": 1.2, "guest_Hirshfeld_moment_muB": 0.0}, "PBEsol": {"guest_Hirshfeld_moment_muB": 0.0}, "RPBE": {"guest_Hirshfeld_moment_muB": 0.0}}], "at_the_interface": [{"form": "in place of Ir, 1.1 Å from the plane (the roomiest site)", "such_places_per_nm2": 3.91, "r²SCAN": {"site_without_the_guest": {"neighbours": "9 Ir at a mean 2.71 Å, 1 C at a mean 2.82 Å and 3 Si at a mean 2.97 Å", "Voronoi_volume_A3": 14.8}, "guest_to_neighbours_A": {"Ir": [2.65, 2.65, 2.65, 2.79, 2.79, 2.79, 2.84, 2.84, 2.84], "C": [2.81], "Si": [3.0, 3.0, 3.0]}, "guest_Voronoi_volume_A3": 15.5, "largest_move_of_the_host_A": 0.07, "guest_Bader_charge_e": 1.11, "guest_Hirshfeld_moment_muB": 0.0, "segregation_energy_eV": -0.72}, "PBEsol": {"guest_Hirshfeld_moment_muB": 0.0}, "RPBE": {"guest_Hirshfeld_moment_muB": 0.0}}, {"form": "in place of Ir, 3.4 Å from the plane (the tightest site)", "such_places_per_nm2": 11.72, "r²SCAN": {"site_without_the_guest": {"neighbours": "12 Ir at a mean 2.71 Å", "Voronoi_volume_A3": 14.2}, "guest_to_neighbours_A": {"Ir": [2.71, 2.74, 2.74, 2.75, 2.76, 2.76, 2.76, 2.77, 2.77, 2.81, 2.81, 2.82]}, "guest_Voronoi_volume_A3": 15.0, "largest_move_of_the_host_A": 0.13, "guest_Bader_charge_e": 1.2, "guest_Hirshfeld_moment_muB": 0.0, "segregation_energy_eV": -0.08}}, {"form": "in place of Ir, 3.4 Å from the plane", "such_places_per_nm2": 3.91, "r²SCAN": {"site_without_the_guest": {"neighbours": "12 Ir at a mean 2.72 Å", "Voronoi_volume_A3": 14.2}, "guest_to_neighbours_A": {"Ir": [2.75, 2.75, 2.75, 2.75, 2.75, 2.75, 2.76, 2.76, 2.76, 2.82, 2.82, 2.82]}, "guest_Voronoi_volume_A3": 15.0, "largest_move_of_the_host_A": 0.09, "guest_Bader_charge_e": 1.18, "guest_Hirshfeld_moment_muB": 0.0, "segregation_energy_eV": -0.01}}, {"form": "in place of Ir, 1.1 Å from the plane", "such_places_per_nm2": 11.72, "r²SCAN": {"site_without_the_guest": {"neighbours": "1 Si at a mean 2.41 Å and 9 Ir at a mean 2.72 Å", "Voronoi_volume_A3": 14.8}, "guest_to_neighbours_A": {"Ir": [2.66, 2.71, 2.71, 2.74, 2.75, 2.75, 2.78, 2.83, 2.84], "Si": [2.73, 3.3, 3.3], "C": [3.38, 3.39, 3.87, 4.15]}, "guest_Voronoi_volume_A3": 15.8, "largest_move_of_the_host_A": 0.27, "guest_Bader_charge_e": 0.92, "guest_Hirshfeld_moment_muB": 0.0, "segregation_energy_eV": 0.18}}], "lowest_form": {"segregation_energy_eV": {"r²SCAN": -0.72, "PBEsol": -0.72, "RPBE": -0.7}, "agreement": "The methods agree on the sign. In r²SCAN, PBEsol and RPBE the interface binds the guest. They span 0.02 eV, or 3% of the largest."}, "cohesion": {"method": "The cell is parted between its two materials by 13 Å of vacuum, with a dipole correction, and relaxed. The change in the work of separation is the guest's energy on the faces less that in its lowest form at the interface (Rice and Wang's measure), so a positive one strengthens it and a negative one embrittles it. This is ideal brittle parting, with no plasticity, and it matters only as far as the guest gathers there. r²SCAN relaxed 4 forms on the faces, all but one from the potential. The two materials stay joined at the cell's second interface.", "lab_check": "This sort missed its lab check, of the sign of a guest's effect on adhesion. With the guest in the lowest form that counted on either face, r²SCAN (in some cases r²SCAN+rVV10) had the right sign in 12 of 13 cases where it lowers a measured adhesion, and in 6 of 11 where it raises one (3 of 11 before we found values on oxides' faces unsound, and stopped counting them). With the guest kept on the wire's face those were 9 of 13 and 9 of 11. Most of the measurements are loose, and a bare face can be far more reactive than a real one.", "doubts": ["Some of these results are doubtful; see the notes after them."], "with_the_guest_on_the_face_of_the_wire": {"form": "added, 2.2 Å beyond the outermost plane of the face of Ir", "r²SCAN": {"guest_to_neighbours_A": {"Ir": [2.69, 2.7, 2.7]}, "largest_move_of_the_host_A": 0.06, "guest_Bader_charge_e": 0.67, "guest_Hirshfeld_moment_muB": 0.0, "change_in_work_function_eV": -0.46, "segregation_energy_eV": -2.09}, "PBEsol": {"guest_Hirshfeld_moment_muB": 0.0}, "RPBE": {"guest_Hirshfeld_moment_muB": 0.0}, "change_in_work_of_separation_eV_per_guest": {"r²SCAN": -1.37, "PBEsol": -1.42, "RPBE": -1.42}}, "with_the_guest_on_the_face_of_the_other_material": {"form": "added, 2.1 Å beyond the outermost plane of the face of SiC", "r²SCAN": {"guest_to_neighbours_A": {"Si": [2.7, 2.7, 2.7], "C": [2.8]}, "largest_move_of_the_host_A": 0.16, "guest_Bader_charge_e": 0.27, "guest_Hirshfeld_moment_muB": 0.34, "change_in_work_function_eV": -0.25}, "PBEsol": {"guest_Hirshfeld_moment_muB": 0.24}, "RPBE": {"guest_Hirshfeld_moment_muB": 0.28}}, "notes_on_the_results": {"doubts": ["In r²SCAN, PBEsol and RPBE, on the faces, the cell without the guest is magnetic, and the guest can change its moments.", "The clean Ir parts more easily within itself, so this isn't where the joint would break, and its own atoms may also gain by staying on the other face."]}}, "structure": {"about": "The lowest form at the interface, relaxed in r²SCAN, in Å, from the guest outwards. The interface is normal to z.", "cell": [[8.156, 4.709, 0.0], [-8.156, 4.709, 0.0], [0.0, 0.0, 23.485]], "atoms": "Sn 0.00 0.00 0.00; Ir 2.65 -0.01 -0.01; Ir -1.33 -2.29 -0.01; Ir -1.32 2.30 -0.01; Ir 1.38 0.80 -2.29; Ir 0.00 -1.59 -2.29; Ir -1.38 0.79 -2.29; C 0.00 0.00 2.81; Ir 1.41 2.46 -0.04; Ir -2.84 -0.01 -0.04; Ir 1.43 -2.46 -0.04; Si 1.92 -0.01 2.31; Si -0.96 1.66 2.31; Si -0.96 -1.66 2.31; Ir 2.71 -1.56 -2.26; Ir -2.71 -1.57 -2.26; Ir -0.01 3.13 -2.26; Si 1.77 3.07 2.27; Si 1.78 -3.07 2.27; Si -3.55 0.00 2.27; C 2.72 1.57 2.98; C 0.00 -3.15 2.98; C -2.73 1.57 2.98; C 0.00 3.15 2.99; C 2.72 -1.58 2.99; C -2.73 -1.57 2.99; Ir 4.11 2.30 -0.03; Ir 4.11 -2.30 -0.03; Ir 4.07 0.78 -2.25; Ir -1.37 -3.92 -2.25; Ir -2.71 3.14 -2.25; Ir -4.09 0.80 -2.27; Ir 0.01 1.57 -4.48; Ir 1.36 -0.79 -4.48; Ir -1.37 -0.78 -4.48; Si 0.00 0.00 4.77; Si 4.49 -1.64 2.26; Si 4.49 1.64 2.26; Ir 5.44 0.00 -0.06; Ir -5.44 0.00 -0.08; Ir 0.00 -3.16 -4.47; Ir 2.73 1.58 -4.47; Ir -2.73 1.58 -4.47; C 0.90 1.56 5.43; C 0.90 -1.57 5.43; C -1.81 0.00 5.43; Si 2.72 1.57 4.83; Si 0.00 -3.14 4.83; Si -2.72 1.57 4.83; Si 0.00 3.14 4.84; Si 2.72 -1.57 4.84; Si -2.72 -1.57 4.84; Ir -5.42 -1.57 -2.27; Ir 4.07 -0.77 -4.48; Ir -2.70 -3.14 -4.48; Ir -1.37 3.91 -4.48; Ir 1.35 3.92 -4.48; Ir -4.07 -0.79 -4.48; Ir 2.72 -3.13 -4.48; C 5.44 0.00 2.79; C -5.44 0.00 2.80; C 3.63 0.00 5.43; C -1.82 3.15 5.43; C -1.82 -3.15 5.43; Ir 0.00 0.00 -6.67; Ir -6.80 0.77 -2.27; Si 5.44 0.00 4.77; Si -5.44 0.00 4.77; Ir 1.35 2.35 -6.71; Ir 2.72 -0.01 -6.71; Ir -2.72 0.00 -6.71; Ir 1.36 -2.35 -6.71; Ir -1.37 -2.35 -6.71; Ir -1.36 2.36 -6.71; C -4.54 1.56 5.43; C -4.54 -1.56 5.43; Si 0.90 1.56 7.31; Si 0.90 -1.57 7.31; Si -1.81 0.00 7.31; Si 7.33 0.00 2.26; Ir 8.09 0.00 -0.03; C 1.81 -0.01 7.93; C -0.90 1.57 7.93; C -0.91 -1.56 7.93; Si 3.63 0.00 7.31; Si -1.82 3.14 7.31; Si -1.82 -3.15 7.31; Ir 0.00 -4.71 -6.69; Ir 4.07 2.36 -6.69; Ir -4.08 2.35 -6.69; Ir 5.43 0.00 -6.67; Ir -5.44 0.00 -6.67; C 1.80 3.15 7.93; C 1.82 -3.14 7.93; C -3.63 -0.01 7.93; Si -4.53 1.56 7.32; Si -4.54 -1.57 7.32; Ir -1.35 0.78 -8.89; Ir -0.01 -1.56 -8.89; Ir 1.35 0.77 -8.89; C -7.24 0.00 5.43; C 4.52 -1.56 7.93; C 4.54 1.57 7.93; Ir 2.72 -1.57 -8.95; Ir 0.00 3.14 -8.95; Ir -2.72 -1.57 -8.95; Ir 4.09 0.78 -8.89; Ir -4.09 0.78 -8.89; Si 1.82 0.01 9.82; Si -0.92 1.57 9.82; Si -0.90 -1.58 9.82; Si -7.24 0.00 7.32; C 0.00 0.00 10.45; Si 1.82 3.13 9.82; Si 1.80 -3.14 9.82; Si -3.62 0.01 9.82; Ir 5.43 -1.56 -8.89; Ir -5.44 -1.56 -8.89; C 7.24 -0.01 7.93; C 2.72 1.57 10.34; C 0.00 -3.14 10.34; C -2.72 1.57 10.34; C 0.00 3.14 10.42; C 2.72 -1.57 10.42; C -2.72 -1.57 10.42; Si 4.52 1.57 9.82; Si 4.54 -1.58 9.82; Ir -0.01 1.58 -11.10; Ir 1.38 -0.78 -11.10; Ir -6.79 0.78 -8.89; Ir -1.37 -0.80 -11.10; Ir 6.79 0.77 -8.89; Ir 2.72 1.57 -11.06; Ir 0.00 -3.14 -11.06; Ir -2.72 1.57 -11.06; C 5.44 0.00 10.45; C -5.44 0.00 10.45; Ir 1.35 3.90 -11.10; Ir 2.70 -3.13 -11.10; Ir -4.06 -0.78 -11.10; Ir 4.07 -0.80 -11.10; Ir -1.34 3.93 -11.10; Ir -2.73 -3.13 -11.10; Si 7.25 0.01 9.82"}, "run_times": ["relaxations with the learned potential PET-MAD, which propose the guest's sites, 3 runs (108 to 144 atoms): 143 to 247 s each on 16 vCPUs (AMD EPYC).", "r²SCAN relaxation, 10 runs (108 to 144 atoms): 135 to 629 s each on 8 vCPUs (AMD EPYC, Intel Xeon).", "r²SCAN single point, with a search for lower electronic states, in the DFT code, 5 runs (108 to 144 atoms): 302 to 1,864 s each on 16 vCPUs (AMD EPYC, Intel Xeon).", "r²SCAN single point, with a search for lower electronic states, in the DFT code, 3 runs (108 to 144 atoms): 38 to 105 s each on one H200.", "PBEsol stresses of the perfect crystal, for its lattice, in the DFT code (1 atoms): 5 s on 16 vCPUs (AMD EPYC).", "PBEsol single point, with a search for lower electronic states, in the DFT code, 2 runs (108 to 144 atoms): 163 to 367 s each on 16 vCPUs (AMD EPYC, Intel Xeon).", "PBEsol single point, with a search for lower electronic states, in the DFT code, 3 runs (108 to 144 atoms): 19 to 70 s each on one H200.", "RPBE stresses of the perfect crystal, for its lattice, in the DFT code (1 atoms): 5 s on 16 vCPUs (AMD EPYC).", "RPBE single point, with a search for lower electronic states, in the DFT code, 2 runs (108 to 144 atoms): 276 to 396 s each on 16 vCPUs (Intel Xeon).", "RPBE single point, with a search for lower electronic states, in the DFT code, 3 runs (108 to 144 atoms): 21 to 59 s each on one H200.", "r²SCAN relaxation, 4 runs (144 to 145 atoms): 859 to 1,410 s each on 16 vCPUs (AMD EPYC, Intel Xeon, Intel Xeon 6975P-C).", "r²SCAN relaxation, 2 runs (144 to 145 atoms): 28 to 29 s each on one H100.", "r²SCAN single point, with a search for lower electronic states, in the DFT code, 3 runs (144 to 145 atoms): 113 to 199 s each on one H100.", "PBEsol single point, with a search for lower electronic states, in the DFT code, 3 runs (144 to 145 atoms): 63 to 81 s each on one H100.", "RPBE single point, with a search for lower electronic states, in the DFT code, 3 runs (144 to 145 atoms): 58 to 65 s each on one H100."]}